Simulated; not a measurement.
{"material": "amorphous Si₆₂Al₂₇Ca₁₁ oxynitride with 37% N", "nominal_atomic_percent": {"Al": 10.88, "Ca": 4.43, "N": 22.09, "O": 37.61, "Si": 24.99}, "how_its_cells_were_made": "The learned potential PET-MAD-S 1.6 cooled 6 melts of about 101 atoms (starting temperature 3600 to 4200 K) at 79 to 93 K/ps, with its pressure corrected to DFT's, to 45% of their starting temperature, and then to 300 K in a few ps. VASP, in r²SCAN+rVV10 without spin, then relaxed each glass's atoms and volume at 0 K. Springs kept the hot anions from pairing. So fast a quench leaves more disorder than a real glass has, and the composition may really crystallise or unmix.", "cells": 6, "density": {"method": "The volume that VASP's r²SCAN+rVV10 gave after the learned potential's quench.", "known_error": "It was 4% from the measured density (root mean square) in 45 oxide glasses and dense films.", "g_per_cm3": 2.87}, "thermal_conductivity": {"method": "Calculated by the harmonic theory of Allen and Feldman, in r²SCAN+rVV10 without spin, by our plane-wave PAW DFT code. That relaxed each cell's atoms again at its volume, to 0.003 eV/Å, and found its force constants by perturbation theory, at 500 eV and Γ. They were interpolated to 4×4×4 wavevectors, with the long-ranged forces of the Born charges. A mode's diffusivity sums its couplings to the others by the heat flux, and we gave that sum's delta function a Gaussian's standard deviation of 1.5 to 1.6 meV, which is four spacings of the lower half of the modes. The modes have Bose–Einstein statistics, and the structure is frozen at every temperature. Anharmonicity, the long free paths of sound waves, any electrons' heat and a film's interfaces are left out.", "known_error": "It usually reads low, and it failed its check on films. For about 55 bulk oxide glasses at room temperature, it gave a median 0.8 of the measured value, and 0.65 to 1.1 for eight in ten. About a quarter of those were measured as diffusivities, which we multiplied by our own heat capacities. For 19 oxide and nitride films the median was 0.8 too, but that range was 0.5 to 1.6, and it predicted the changes between one laboratory's films no better than assuming none. In–Zn and In–Ga–Zn oxides read 0.45 to 0.75, and no oxide of Hf or Zr could be checked. Other temperatures are nearly unchecked, and the cold values can be much lower still, as Si₃N₄'s was at 100 K.", "numerical_tests": "In tests on three to fourteen oxide cells each, other k-points, a higher cutoff or HSE06 moved the value at 300 K by under 2%. Twice the atoms moved Al₂O₃'s by 2%, and SiO₂'s by −1 ± 8%. VASP's force constants, with our own sum, agreed within 3% in two cells.", "at_300_k_w_per_m_k": 1.11, "its_standard_error_over_the_cells": 0.01, "by_cell_at_300_k_w_per_m_k": {"1": 1.14, "2": 1.11, "3": 1.05, "4": 1.15, "5": 1.13, "6": 1.08}, "thermal_diffusivity_at_300_k_mm2_per_s": 0.533, "by_temperature_w_per_m_k": {"100 K": 0.466, "150 K": 0.707, "200 K": 0.884, "250 K": 1.01, "300 K": 1.11, "400 K": 1.24, "500 K": 1.32, "600 K": 1.37}}, "minimum_thermal_conductivity": {"method": "Cahill and Pohl's formula, for comparison, with the speeds of sound from Voigt's averages of VASP's r²SCAN+rVV10 elastic constants. For those a learned potential proposed how the ions follow a strain.", "known_error": "For about 75 oxides and nitrides, the value at 300 K was a median 1.0 times the measured one, and 0.7 to 1.6 for eight in ten. Such cells' Young's moduli average about a fifth under the measured ones, so the speeds are probably a tenth low.", "longitudinal_and_transverse_speeds_km_per_s": [7.81, 4.42], "at_300_k_w_per_m_k": 1.4, "at_high_temperature_w_per_m_k": 1.8}, "thermodynamics": {"method": "Our harmonic sums over the same r²SCAN+rVV10 modes of our DFT code, at constant volume.", "known_error": "They weren't checked against measurements. They leave out anharmonicity, expansion, the glass transition and the configurational entropy.", "heat_capacity_j_per_g_k": {"100 K": 0.224, "150 K": 0.38, "200 K": 0.516, "250 K": 0.631, "300 K": 0.726, "400 K": 0.866, "500 K": 0.957, "600 K": 1.02}, "vibrational_entropy_at_300_k_j_per_k_and_mole_of_atoms": 13.0, "zero_point_energy_mev_per_atom": 99.7}, "vibrations": {"method": "Our sums over the same harmonic r²SCAN+rVV10 modes and Allen–Feldman diffusivities of our DFT code, with the cells pooled. A participation ratio is 1 where all atoms share a mode's energy equally.", "known_error": "They weren't checked against measurements. In four cells of various glasses, VASP's wavenumbers agreed within about 5 cm⁻¹ (root mean square). So small a cell describes the lowest band poorly, and overstates a localised mode's participation ratio.", "columns": ["per cent of the modes", "their mean diffusivity in mm²/s", "per cent of the conductivity at 300 K", "their mean participation ratio at Γ", "per cent of the infrared intensity at Γ, by the Born charges of every cell"], "by_wavenumber_per_cm": {"0 to 100": [3.0, 1.137, 10.4, 0.2, 0.4], "100 to 200": [11.2, 0.725, 23.9, 0.39, 1.5], "200 to 300": [13.4, 0.638, 23.5, 0.46, 2.8], "300 to 400": [13.5, 0.535, 17.8, 0.48, 4.9], "400 to 500": [11.5, 0.431, 10.7, 0.46, 8.4], "500 to 600": [8.5, 0.352, 5.4, 0.39, 7.3], "600 to 700": [7.8, 0.298, 3.4, 0.34, 7.5], "700 to 800": [7.5, 0.213, 1.9, 0.27, 12.4], "800 to 900": [6.5, 0.173, 1.0, 0.18, 17.0], "900 to 1000": [7.5, 0.193, 1.0, 0.17, 19.2], "1000 to 1100": [6.2, 0.24, 0.8, 0.16, 12.6], "1100 to 1200": [3.2, 0.228, 0.3, 0.09, 5.4], "1200 to 1300": [0.3, 0.087, 0.0, 0.04, 0.6]}}, "dielectric_response": {"method": "Perturbation theory in r²SCAN+rVV10 by our DFT code, on a shifted 2×2×2 mesh, with the ions' part from the harmonic modes at Γ. One soft mode can dominate that part in a cell, so these are medians over every cell.", "known_error": "These weren't themselves checked against measurements. In 356 oxide cells both constants were a median 2% above those of a method in VASP, whose static constant erred by about 25% against measured oxides. That one was 1.6 to 1.8 times too high for five of nine films with much La or Zr, and only 0.4 to 0.6 of the four highest measured constants, those of Nb₂O₅, SrTa₂O₆, LaLuO₃ and a bismuth borate.", "electronic_dielectric_constant": 3.1, "static_dielectric_constant": 8.02, "mean_born_charges_e": {"Al": 2.74, "Ca": 2.44, "N": -2.21, "O": -1.89, "Si": 3.16}}, "run_times": ["r²SCAN+rVV10 relaxation, perturbation theory with a field and Allen–Feldman sums in our DFT code, 6 runs (97 to 104 atoms): 329 to 451 s each on 16 vCPUs (AMD EPYC)."]}